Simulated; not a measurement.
{"formula": "KReO4", "space_group": "I4_1/a", "property": "phonon spectrum", "method": {"name": "harmonic phonons by finite displacements in r²SCAN", "program": "The DFT code for the forces and phonopy 4.13 for the interpolation, with our own scripts for the force constants and sums", "known_error": "In our tests of r²SCAN on insulators without moments, the highest optical frequency at Γ, without any longitudinal shift, was typically 1.3% from the measured one (91 crystals) and the entropy at 298 K 1.2% (62), with nine in ten within about 6 and 4%, but one soft polar mode was 30% too low."}, "notes": ["The force constants are from frozen waves at 4 distinct wavevectors, on a superlattice that is at least 11 Å across.", "The LO–TO splitting is from Born charges and ε∞ found by perturbation theory with r²SCAN.", "The sums over the modes are given whether or not the crystal survives to each temperature, and leave out anharmonicity and thermal expansion.", "An instability between the calculated wavevectors could be missed, as could a weak one to a uniform strain.", "The Debye temperature is that of a Debye spectrum with the same mean frequency, and can lie far from the usual one, which rests on the sound waves.", "The dispersion's lines are in the reciprocal axes of the conventional cell, and run from Γ up to the wave that doubles the primitive cell. A point with * is interpolated, which is least sure for the lowest branches, and can make a real mode imaginary. At ζ = 0 the longitudinal modes have their shift for that direction.", "Wavevectors q are in the reciprocal axes of the conventional cell.", "The values leave out spin–orbit coupling.", "The remaining notes are on the crystal's structure and ground state.", "The gap in r²SCAN is typically 20 to 30% too narrow, by our tests."], "values": {"has_imaginary_modes": false, "highest_frequency_cm-1": 999, "optical_frequencies_at_gamma_cm-1": [57, 73, 73, 92, 92, 112, 112, 125, 125, 130, 135, 145, 160, 160, 162, 300, 316, 316, 332, 343, 358, 358, 361, 364, 371, 912, 912, 912, 923, 923, 939, 996, 998], "frequencies_at_zone_boundary_cm-1": {"q = (0, 0, 1)": [40, 40, 51, 51, 61, 61, 100, 100, 119, 119, 128, 128, 132, 132, 148, 148, 150, 150, 314, 314, 335, 335, 346, 346, 361, 361, 368, 368, 906, 906, 929, 929, 954, 954, 997, 997], "q = (1/2, 0, 1/2)": [42, 48, 51, 62, 63, 66, 101, 104, 104, 117, 118, 133, 136, 144, 148, 149, 156, 162, 305, 316, 329, 339, 342, 357, 358, 359, 364, 368, 913, 914, 921, 923, 931, 966, 997, 998], "q = (1/2, 1/2, 0)": [49, 49, 54, 54, 61, 61, 98, 98, 111, 111, 126, 126, 136, 136, 149, 149, 159, 159, 310, 310, 334, 334, 350, 350, 359, 359, 364, 364, 917, 917, 929, 929, 940, 940, 998, 998]}, "dispersion_cm-1": {"(ζ, 0, 0)": {"ζ = 0": [0, 0, 0, 57, 73, 73, 92, 97, 112, 112, 125, 130, 135, 145, 156, 160, 160, 162, 300, 316, 328, 332, 343, 358, 358, 361, 364, 371, 912, 912, 912, 923, 939, 972, 996, 998], "ζ = 1/2*": [45, 46, 48, 62, 67, 67, 96, 101, 109, 117, 125, 131, 132, 143, 147, 152, 156, 162, 307, 315, 327, 340, 342, 358, 358, 359, 361, 369, 912, 917, 919, 925, 930, 966, 996, 998], "ζ = 1": [40, 40, 51, 51, 61, 61, 100, 100, 119, 119, 128, 128, 132, 132, 148, 148, 150, 150, 314, 314, 335, 335, 346, 346, 361, 361, 368, 368, 906, 906, 929, 929, 954, 954, 997, 997]}, "(ζ, ζ, 0)": {"ζ = 0": [0, 0, 0, 57, 73, 73, 92, 97, 112, 112, 125, 130, 135, 145, 156, 160, 160, 162, 300, 316, 328, 332, 343, 358, 358, 361, 364, 371, 912, 912, 912, 923, 939, 972, 996, 998], "ζ = 1/4*": [30, 36, 49, 57, 68, 70, 96, 101, 109, 110, 123, 134, 137, 145, 150, 153, 155, 163, 303, 317, 324, 339, 347, 352, 356, 359, 365, 370, 911, 917, 922, 925, 931, 962, 996, 999], "ζ = 1/2": [49, 49, 54, 54, 61, 61, 98, 98, 111, 111, 126, 126, 136, 136, 149, 149, 159, 159, 310, 310, 334, 334, 350, 350, 359, 359, 364, 364, 917, 917, 929, 929, 940, 940, 998, 998]}, "(0, 0, ζ)": {"ζ = 0": [0, 0, 0, 57, 73, 73, 92, 92, 112, 112, 125, 125, 135, 145, 150, 160, 160, 162, 316, 316, 318, 332, 343, 358, 358, 361, 364, 373, 912, 912, 923, 923, 939, 968, 996, 998], "ζ = 1/2*": [24, 24, 35, 63, 64, 64, 98, 98, 112, 112, 128, 128, 133, 140, 148, 155, 155, 158, 315, 315, 324, 336, 346, 351, 360, 360, 368, 371, 909, 909, 926, 926, 944, 964, 997, 998], "ζ = 1": [40, 40, 51, 51, 61, 61, 100, 100, 119, 119, 128, 128, 132, 132, 148, 148, 150, 150, 314, 314, 335, 335, 346, 346, 361, 361, 368, 368, 906, 906, 929, 929, 954, 954, 997, 997]}}, "density_of_states": {"bin_width_cm-1": 50, "percent_of_modes": [6, 14, 23, 7, 0, 0, 14, 13, 0, 0, 0, 0, 0, 0, 0, 0, 0, 0, 14, 8]}, "mean_frequency_cm-1": 358, "mean_frequency_by_element_cm-1": {"K": 124, "Re": 190, "O": 459}, "debye_temperature_of_the_mean_frequency_K": 687, "widest_gap_cm-1": 533, "branch_groups": [{"branches": 6, "range_cm-1": [0, 73], "kinetic_energy_percent": {"Re": 71, "O": 23}}, {"branches": 12, "range_cm-1": [92, 165], "kinetic_energy_percent": {"O": 50, "K": 47}}, {"branches": 10, "range_cm-1": [300, 373], "kinetic_energy_percent": {"O": 93}}, {"branches": 6, "range_cm-1": [906, 972], "kinetic_energy_percent": {"O": 88, "Re": 12}}, {"branches": 2, "range_cm-1": [995, 999], "kinetic_energy_percent": {"O": 100}}], "zero_point_energy_meV_per_atom": 66.6, "vibrational_free_energy_meV_per_atom": {"50 K": 66, "100 K": 62, "200 K": 46, "298 K": 22, "600 K": -87, "1000 K": -286}, "vibrational_entropy_J_per_K_mol_atoms": {"50 K": 4.0, "100 K": 10.2, "200 K": 19.9, "298 K": 26.9, "600 K": 41.5, "1000 K": 53.5}, "isochoric_heat_capacity_J_per_K_mol_atoms": {"50 K": 6.4, "100 K": 11.4, "200 K": 16.4, "298 K": 18.9, "600 K": 22.6, "1000 K": 24.0}, "isochoric_specific_heat_at_298_K_J_per_g_K": 0.393, "mean_on_site_force_constant_N_per_m": {"K": 38, "Re": 1263, "O": 306}, "rms_displacement_along_one_axis_at_298_K_Å": {"K": 0.14, "Re": 0.119, "O": 0.15}, "rms_displacement_along_one_axis_at_0_K_Å": {"K": 0.062, "Re": 0.038, "O": 0.069}, "rms_displacement_by_axis_at_298_K_Å": {"K": {"c": 0.133, "perpendicular to c": 0.143}, "Re": {"c": 0.124, "perpendicular to c": 0.117}, "O": {"c": 0.153, "perpendicular to c": 0.149}}}, "measured": ["Measured: heat capacity 122.55 J/(mol K) (298 K).", "Measured: heat capacity 122.6 J/(mol K), or 20.43 J/(K·mol of atoms) (298 K).", "Measured: standard entropy 28 J/(K·mol of atoms).", "Measured: standard entropy 168 J/(mol K).", "Measured: standard entropy 167.9 J/(mol K) (298 K)."], "structure": {"origin_choice": 2, "cell": {"a": 5.699, "c": 12.495}, "sites": [["K", "4a", 0, 0.25, 0.125], ["Re", "4b", 0, 0.25, 0.625], ["O", "16f", 0.1244, 0.0336, 0.7039]], "relaxed_in": "r²SCAN", "starting_structure": "a measured one from the Crystallography Open Database"}, "ground_state": {"method": "r²SCAN", "program": "dft", "energy_above_hull_meV_per_atom": 0, "magnetic_order": "none"}, "notes_on_the_results": {"notes": ["The optical frequencies at Γ are without the shift of the longitudinal modes, which takes none above the highest.", "The zone's boundary is listed only where a wave doubles the cell. The softest mode there has 62% of its kinetic energy on Re, 27% on O and 10% on K, and moves the atoms mostly perpendicular to c. O moves furthest.", "The remaining notes are on the crystal's structure and ground state.", "An estimate puts this formula's other structure higher. It rests on a stored DFT result in the DFT code's r²SCAN+rVV10, shifted by a fit to the scale of the DFT code's r²SCAN. Only the shift depends on a structure that a learned potential relaxed."]}, "run_times": {"this_property": ["r²SCAN single point, 11 runs (12 atoms, 4×4×4 k-mesh): 7 to 14 s each on 4 vCPUs (AMD EPYC), summing to 2.2 min.", "r²SCAN single point, 32 runs (24 atoms, 32 k-points): 8 to 12 s each on 16 vCPUs (AMD EPYC), summing to 5.3 min.", "r²SCAN DFPT permittivity and Born charges with their ground state (12 atoms, 4×4×4 k-mesh, further k-points of its own for the field's response): 8 s on 16 vCPUs (AMD EPYC).", "phonopy, phonon spectrum and thermal properties from given force constants (12 atoms): 5 s on 4 vCPUs (AMD EPYC).", "phonopy, phonon density of states from given force constants (12 atoms): 3 s on 4 vCPUs (AMD EPYC).", "phonopy, phonon dispersion from given force constants (12 atoms): 1 s on 4 vCPUs (AMD EPYC).", "Together these used 96 vCPU-minutes."]}}